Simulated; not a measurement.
{"formula": "Ba2ZrTcO6", "space_group": "Fm-3m", "property": "magnetic ordering temperature, exchange couplings and magnons", "method": {"name": "r²SCAN linear response, with a classical Monte Carlo", "program": "The DFT code and UppASD 6.0.2", "known_error": "On insulators it came within a fifth of the measured ordering temperature for 10 of 16 in our first test, but within a quarter for only 3 of 11 in a second, where it gave 0.5 to 5 times the measured one."}, "notes": ["These values belong to the calculated collinear order, which may well not be the real one, and another order would have others.", "The spins are turned slightly, with all the electrons free to relax, and the energy is mapped on E = −Σ J e·e over pairs of unit vectors, so a positive J favours parallel spins.", "The response is on a k-mesh of 108 points, with 212 empty bands and a smearing of 0.05 eV.", "The model leaves out anisotropy, which can hold a collinear order against a small gain.", "The Curie–Weiss temperature is much rougher than an ordering temperature, and can have the wrong sign where couplings compete.", "A coupling's neighbours are the number of such pairs that an atom of its first site has, on average.", "With the same couplings, quantum spins S would have mean-field and Curie–Weiss temperatures (S + 1)/S times as large as these classical ones.", "The remaining notes are on the crystal's structure and ground state.", "r²SCAN can choose the wrong magnetic order, or give one to a crystal that really has none."], "caution": "Some of these results are doubtful; see the notes after them.", "structure": {"cell": {"a": 8.237}, "sites": [["Ba", "8c", 0.25, 0.25, 0.25], ["Zr", "4a", 0, 0, 0], ["Tc", "4b", 0.5, 0.5, 0.5], ["O", "24e", 0.2545, 0, 0]], "relaxed_in": "r²SCAN", "starting_structure": "a calculated one from the Alexandria database"}, "values": {"neel_temperature_K": null, "mean_field_temperature_K": null, "curie_weiss_temperature_K": -401, "model_keeps_the_order": false, "magnon_bandwidth_meV": null, "mean_spins_with_what_they_induce_μB": {"Tc": 2.89}, "chief_couplings": [{"pair": "Tc–Tc", "distance_Å": 5.82, "neighbours": 4, "spins": "parallel", "J_meV": -12.3}, {"pair": "Tc–Tc", "distance_Å": 5.82, "neighbours": 8, "spins": "opposed", "J_meV": -7.2}, {"pair": "Tc–Tc", "distance_Å": 8.24, "neighbours": 4, "spins": "parallel", "J_meV": 0.8}, {"pair": "Tc–Tc", "distance_Å": 8.24, "neighbours": 2, "spins": "parallel", "J_meV": 0.5}, {"pair": "Tc–Tc", "distance_Å": 10.09, "neighbours": 16, "spins": "opposed", "J_meV": -0.09}, {"pair": "Tc–Tc", "distance_Å": 10.09, "neighbours": 8, "spins": "parallel", "J_meV": -0.05}]}, "ground_state": {"method": "r²SCAN", "program": "dft", "energy_above_hull_meV_per_atom": 0, "magnetic_order": "antiferromagnetic"}, "notes_on_the_results": {"notes": ["In this calculation it is an insulator.", "All of one atom's couplings add up to: Tc +13.0 meV. In such a sum each counts as positive where it favours this order. The model fades them out between 7 and 14 Å, and each sum is of the faded ones, though the chief couplings are given whole. Pairs that the crystal's symmetry relates have different couplings in this order, which no Heisenberg model on a rigid lattice would give. The couplings are therefore averaged, and then add up to: Tc +40.1 meV. In the model, parallel spins lie 72 meV per spin above this order, with the structure held.", "This order isn't quite stable in the model, but cooling it in UppASD finds nothing that is lower by a thousandth of its energy. That is for the averaged couplings. With those that were calculated, a small turn lowers this order's energy markedly, so a canted state or another order may lie lower.", "In a classical Monte Carlo (UppASD) it orders at 70 K, against 155 K in mean field. Couplings that oppose this order cancel 47% of those that favour it. The Monte Carlo's figure is sensitive to errors in that share.", "Magnons, by UppASD's linear spin-wave theory without anisotropy: their band is 51 meV wide, and long waves travel at 32 km/s in the fastest direction. The long waves' speed in the slowest direction couldn't be settled.", "Since the couplings that were calculated leave this order far from stable, neither its ordering temperatures nor its magnons count as values.", "The remaining notes are on the crystal's structure and ground state.", "Without a U, the gap in r²SCAN of a compound with moments on an open d shell can be several times too narrow."]}, "run_times": {"this_property": ["r²SCAN single point (20 atoms, 64 k-points, spin-polarised, light settings): 22 s on 4 vCPUs (Intel Xeon).", "r²SCAN single point with exchange couplings (20 atoms, 108 k-points, spin-polarised): 83 s on 16 vCPUs (AMD EPYC).", "UppASD, classical Heisenberg Monte Carlo temperature scan with the model's ground state and spin waves (2 spins and 78 couplings per cell, supercells of some thousands of spins): 23 s on 16 vCPUs (AMD EPYC).", "Together these used 30 vCPU-minutes."]}}